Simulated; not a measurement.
{"formula": "CsNaGe2Cl6", "space_group": "C2/c", "property": "Bader charges", "method": {"name": "r²SCAN+rVV10, with Bader's analysis of the density", "program": "our DFT code", "known_error": "In our tests on over 100 crystals, our DFT code's and VASP's mean charges of an element differed by 0.01 e in the median, and by about 0.3 e at most, in perchlorates, where our DFT code's match a calculation with all the electrons."}, "notes": ["Sites are numbered by element in the order of the structure's list, and are given only where an element's atoms differ by 0.05 e or more.", "A Bader charge is not an oxidation state: in a salt it's usually smaller, and in an alloy it also counts how the atoms share the space.", "Our own script averages the atoms' charges, and gives any maximum of the density on a bond between two like atoms of a non-metal or metalloid to those atoms.", "The remaining notes are on the crystal's structure and ground state.", "The gap of a halide in r²SCAN+rVV10 is typically 25 to 35% too narrow, by our tests."], "caution": "The crystal's structure or ground state is in some doubt; see the notes after the results.", "values": {"mean_charges_e": {"Cs": 0.88, "Na": 0.9, "Ge": 1.09, "Cl": -0.66}, "charges_of_unlike_sites_e": {"Cl1": -0.69, "Cl2": -0.67, "Cl3": -0.63}, "mean_basin_volumes_Å3": {"Cs": 38.6, "Na": 10.4, "Ge": 22.0, "Cl": 33.5}}, "structure": {"cell": {"a": 8.976, "b": 16.246, "c": 10.525, "beta": 128.24}, "sites": [["Cs", "4e", 0, 0.082, 0.25], ["Na", "4e", 0, 0.8005, 0.25], ["Ge", "8f", 0.0539, 0.3795, 0.1207], ["Cl", "8f", 0.1511, 0.2427, 0.1262], ["Cl", "8f", 0.1478, 0.0827, 0.6485], ["Cl", "8f", 0.1147, 0.4256, -0.048]], "relaxed_in": "r²SCAN+rVV10", "starting_structure": "a calculated one from the Alexandria database"}, "ground_state": {"method": "r²SCAN+rVV10", "program": "our DFT code", "energy_above_hull_meV_per_atom": 48, "magnetic_order": "none"}, "notes_on_the_results": {"notes": ["The basins leave out 2% of the cell, where the density is under 0.001 electrons per bohr³.", "The remaining notes are on the crystal's structure and ground state.", "The crystal's relaxation moved far from the starting structure."]}, "run_times": {"this_property": ["Our DFT code, r²SCAN+rVV10 single point with Bader charges (20 atoms, 80 k-points): 31 s on 16 vCPUs (Intel Xeon)."]}}